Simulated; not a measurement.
{"formula": "SrTiO3", "space_group": "Pm-3m", "property": "the optical frequencies, with the atoms that move in each", "method": {"name": "lattice dynamics at Γ, starting from the crystal as relaxed in AM05", "program": "VASP 6.6.1", "run_in": "AM05", "as_run": ["VASP calculated the vibrations at Γ from displacements in AM05, for the relaxed crystal."], "in_general": "The harmonic frequencies at the zone centre of the primitive cell are calculated in the ground state's own method and magnetic order, for a metal or an insulator. They leave out the longitudinal shift, anharmonicity and the rest of the zone, so they can't show that a crystal is stable. Against 15 or more crystals' measurements, r²SCAN's and HSE06's highest frequency was typically 2 or 3% off, more if soft. Our DFT code gives the force constants, or VASP the forces on displaced atoms, from which our own scripts take them. The scripts impose the crystal's symmetry and the acoustic sum rule, and find the modes."}, "notes": ["VASP calculated the vibrations at Γ from displacements in AM05, for the relaxed crystal."], "caution": "Some of these results are doubtful; see the notes after them.", "structure": {"cell": {"a": 3.896}, "sites": [["Sr", "1a", 0, 0, 0], ["Ti", "1b", 0.5, 0.5, 0.5], ["O", "3c", 0, 0.5, 0.5]], "relaxed_in": "AM05", "starting_structure": "a measured one from the Crystallography Open Database"}, "values": {"lowest_optical_vibration_at_Γ_in_cm⁻¹": -112, "highest_vibration_at_Γ_without_the_longitudinal_shift_in_cm⁻¹": 524}, "notes_on_the_results": {"notes": ["Optical vibrations at Γ in cm⁻¹, each with the element that has the largest share of its kinetic energy: 112i (×3, 67% O), 149 (×3, 48% Sr), 231 (×3, 100% O), 524 (×3, 100% O). In a polar crystal these are the transverse frequencies.", "An imaginary frequency means that in AM05 the crystal would distort along that vibration. Moving the atoms along the vibration at 112i cm⁻¹ would lower the space group to P4mm, R3m or Amm2, or further, depending on how its components are combined.", "With an imaginary vibration, no element's frequency in step with its copies is given, nor the root mean square of all."], "on_the_method": {"caveats": ["An imaginary frequency means that in AM05 the crystal would distort along that vibration."]}}, "run_times": {"this_calculation": ["VASP, AM05 forces in one displaced cell for Γ phonons, 4 runs (5 atoms, 256 k-points): 20 to 39 s each on 16 vCPUs, summing to 1.7 min."]}}